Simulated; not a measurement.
{"formula": "Ni7Pt5", "space_group": "C222", "property": "band gap", "method": {"name": "HSE06, without phonons or spin–orbit coupling", "program": "dft", "known_error": "In our tests HSE06 closed several narrow gaps, of up to 0.3 eV, and an optical one of 0.75 eV. A zero can also be false where the real crystal has a lower symmetry."}, "notes": ["The remaining notes are on the crystal's structure and ground state.", "Another structure of this formula, one from Alexandria in space group P2, lies 14 meV per atom below the crystal.", "r²SCAN can give a metal moments that are too large, or that the real one lacks, and can choose the wrong order."], "values": {"band_gap_eV": 0.0}, "structure": {"cell": {"a": 5.213, "b": 7.463, "c": 7.971}, "sites": [["Ni", "2a", 0, 0, 0], ["Ni", "4i", 0, 0, 0.3415], ["Ni", "4k", 0.25, 0.25, 0.5016], ["Ni", "4k", 0.25, 0.25, 0.8299], ["Pt", "2b", 0, 0.5, 0], ["Pt", "4j", 0, 0.5, 0.3377], ["Pt", "4k", 0.25, 0.25, 0.17]], "relaxed_in": "r²SCAN", "starting_structure": "a calculated one from the Alexandria database"}, "ground_state": {"method": "r²SCAN", "program": "dft", "energy_above_hull_meV_per_atom": 37, "band_gap_eV": 0.0, "band_gap_with_spin_orbit_eV": 0.0, "magnetic_order": "ferromagnetic"}, "notes_on_the_results": {"notes": ["Neither spin has a gap at the Fermi level in HSE06."]}, "run_times": {"this_property": ["HSE06 single point with band energies (12 atoms, 108 k-points, bands at 10 k-points, spin-polarised): 3.1 min on 16 vCPUs (Intel Xeon).", "HSE06 single point (12 atoms, 108 k-points, spin-polarised): 4.6 min on 16 vCPUs (Intel Xeon).", "Together these used 2.1 vCPU-hours."]}}